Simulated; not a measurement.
{"material": "amorphous Ti₅₆Al₃₀Ge₁₄ oxide", "family": "optical oxide films and glasses", "design": {"base": "Ti", "second": "Ge", "second_percent": 14, "third": "Al", "third_percent": 30, "fourth": null, "fourth_percent": 0}, "nominal_atomic_percent": {"Al": 10.53, "Ge": 4.91, "O": 64.91, "Ti": 19.65}, "method": "One cell of this glass, which learned potentials quenched from the melt and DFT then relaxed. One cell's values scatter about the glass's. Springs kept the hot anions from pairing. So fast a quench leaves more disorder than a real glass has, and the composition may really crystallise or unmix. VASP then calculated the cells in r²SCAN+rVV10 at one k-point, without spin. A cell counts as relaxed if no force is over 0.15 eV/Å. A learned potential proposes how the ions follow a strain or a field, and directions in which it slides are pinned. That can leave one cell's modulus a fifth too high. The moduli are Voigt's averages, an upper bound. Neighbours are counted within 1.32 times the cation's usual distance to its three nearest anions, and their means are over the cations. The mean bond length averages each kind of bond's median. The formation energy is from the elements' crystals and molecules, whose runs had their own cutoff and k-meshes, with no correction. The electrons' responses are plain r²SCAN's. The spectrum is of independent electrons on a finer mesh, with the empty bands raised by HSE06's shift. Tauc's line is fitted where α is 30,000 to 200,000 per cm, and no gap is given where it ends well below the cells' lowest transitions. The index is at 633 nm, from ε∞ in a finite field, with that spectrum's dispersion.", "check_against_measurements": {"summary": "Against measurements on dense films and bulk glasses of oxides and oxynitrides, this method's mean error, and its root-mean-square error in a change, were: density 1% low and 5% (45 cases); Young's modulus 18% low and 21% (29 cases); index 1% high and 3% (34 cases); dielectric constant κ 3% low and 37% (76 cases); Tauc gap 13% low and 23% (31 cases, and 1 with no value). Over amorphous materials of all sorts, they were 1% high and 2% for 50 bond lengths, and 1% high and 13% for 53 coordination numbers. No formation energy or thermal conductivity was compared.", "properties": {"density": {"bar": "met", "least_change_taken_as_resolved": "12%"}, "Young's modulus": {"bar": "missed, with an error in a change of 21% (23% among films), against a bar of 11% and 64% for predicting no change", "least_change_taken_as_resolved": "26%"}, "refractive index": {"bar": "missed, with an error in a change of 4.1% among films, against a bar of 3.5% and 19% for predicting no change", "least_change_taken_as_resolved": "7%"}, "dielectric constant κ": {"bar": "missed, with an error in a change of 37% (45% among films), against a bar of 15% and 90% for predicting no change", "least_change_taken_as_resolved": "57%"}, "Tauc gap": {"bar": "missed, with an error in a change of 23%, against a bar of 9% and 39% for predicting no change", "least_change_taken_as_resolved": "26%"}, "mean bond length": {"bar": "missed, with an error in a change of 2.7% among films, against a bar of 2% and 22% for predicting no change", "least_change_taken_as_resolved": "4%"}, "mean coordination number": {"bar": "missed, with an error in a change of 13% (15% among films), against a bar of 10% and 69% for predicting no change", "least_change_taken_as_resolved": "17%"}}}, "atoms_in_the_cell": {"Al": 10, "Ge": 5, "O": 63, "Ti": 19}, "density_g_per_cm3": 3.83, "youngs_modulus_gpa": 105.343, "mean_coordination": 5.176, "mean_bond_length_angstrom": 1.903, "formation_energy_ev_per_atom": -3.023, "static_dielectric_constant": 23.555, "refractive_index": 2.104, "tauc_gap_ev": 4.166, "bulk_modulus_gpa": 74.332, "shear_modulus_gpa": 41.677, "electronic_dielectric_constant": 4.227, "hse06_gap_between_levels_at_gamma_ev": 4.258, "failures": [], "structure_from_the_learned_potential": {"cubic_cell_side_angstrom": 10.368, "positions_angstrom": {"Al": [[3.217, 1.368, 1.196], [2.181, 2.873, 5.784], [7.257, 2.587, 1.564], [7.619, 9.401, 8.642], [2.026, 0.487, 7.43], [6.976, 3.746, 4.737], [8.302, 5.675, 2.152], [9.825, 3.887, 0.676], [8.333, 2.129, 6.127], [0.345, 0.016, 5.281]], "Ge": [[1.848, 7.109, 9.764], [7.736, 4.002, 8.649], [4.544, 2.374, 3.571], [5.125, 9.147, 0.353], [0.108, 0.9, 2.019]], "O": [[3.462, 8.63, 2.758], [6.565, 2.46, 5.938], [9.707, 8.783, 5.092], [9.217, 5.703, 0.581], [5.882, 9.247, 9.129], [5.38, 1.92, 8.449], [3.427, 2.794, 2.302], [7.723, 0.864, 1.611], [3.369, 9.753, 7.975], [10.047, 1.877, 0.661], [8.697, 0.4, 8.9], [1.32, 3.748, 4.51], [6.574, 5.498, 1.997], [4.217, 8.323, 5.617], [8.564, 3.69, 2.092], [8.233, 3.199, 10.117], [4.588, 0.286, 5.958], [3.052, 2.086, 7.359], [7.072, 7.745, 5.474], [3.125, 6.934, 8.566], [8.472, 5.5, 8.176], [6.246, 8.825, 1.641], [2.98, 2.689, 10.288], [7.383, 9.927, 3.865], [9.443, 6.482, 5.835], [8.451, 7.495, 2.683], [9.459, 5.407, 3.525], [3.427, 5.496, 2.577], [1.792, 8.415, 0.517], [4.162, 0.163, 0.453], [0.84, 9.533, 6.96], [9.063, 0.605, 5.882], [5.265, 6.864, 3.67], [4.508, 4.999, 0.348], [8.685, 3.323, 4.889], [6.805, 6.59, 9.787], [6.8, 9.9, 7.003], [5.745, 2.646, 0.668], [4.384, 0.662, 3.318], [1.572, 4.12, 6.997], [5.507, 7.097, 7.494], [1.032, 1.408, 8.619], [0.959, 7.374, 3.084], [8.348, 8.607, 10.271], [10.244, 1.632, 3.558], [0.827, 3.904, 1.897], [0.336, 3.697, 9.437], [1.795, 9.75, 4.255], [8.492, 8.006, 7.765], [1.805, 0.494, 1.746], [1.383, 1.311, 5.884], [8.654, 2.804, 7.699], [9.955, 9.609, 2.161], [1.522, 6.907, 6.459], [3.888, 5.513, 5.814], [0.296, 7.258, 8.874], [3.49, 4.409, 8.475], [3.948, 2.85, 5.154], [6.717, 5.254, 5.599], [6.184, 3.009, 3.302], [4.486, 7.473, 0.344], [1.829, 5.592, 0.225], [6.037, 4.403, 8.606]], "Ti": [[0.148, 7.846, 6.999], [3.61, 9.601, 4.28], [2.65, 4.476, 1.4], [1.931, 3.229, 8.682], [4.818, 3.244, 9.677], [5.186, 6.237, 9.212], [1.678, 8.826, 2.285], [7.879, 9.511, 2.089], [9.662, 1.794, 9.173], [4.89, 1.878, 6.733], [7.848, 6.475, 6.583], [7.85, 9.469, 5.478], [5.241, 6.716, 5.39], [4.874, 9.157, 7.284], [9.76, 7.199, 3.915], [10.229, 3.616, 3.618], [8.707, 6.988, 9.654], [5.004, 6.317, 1.906], [2.726, 5.627, 7.126]]}}, "structure_relaxed_by_dft": {"cubic_cell_side_angstrom": 10.341, "positions_angstrom": {"Al": [[3.166, 1.375, 1.179], [2.203, 2.874, 5.76], [7.246, 2.576, 1.562], [7.579, 9.376, 8.628], [2.017, 0.498, 7.406], [6.971, 3.731, 4.71], [8.276, 5.635, 2.163], [9.812, 3.88, 0.681], [8.311, 2.126, 6.128], [0.342, 0.059, 5.222]], "Ge": [[1.856, 7.111, 9.731], [7.701, 3.997, 8.645], [4.55, 2.334, 3.558], [5.064, 9.121, 0.361], [0.071, 0.88, 2.022]], "O": [[3.447, 8.59, 2.722], [6.556, 2.454, 5.918], [9.684, 8.775, 5.067], [9.191, 5.682, 0.596], [5.846, 9.2, 9.111], [5.384, 1.908, 8.431], [3.422, 2.772, 2.302], [7.739, 0.856, 1.608], [3.349, 9.742, 7.968], [10.043, 1.881, 0.659], [8.666, 0.39, 8.877], [1.345, 3.736, 4.482], [6.551, 5.417, 2.041], [4.203, 8.286, 5.617], [8.568, 3.664, 2.109], [8.202, 3.186, 10.115], [4.56, 0.283, 5.949], [3.056, 2.1, 7.355], [7.068, 7.726, 5.463], [3.137, 6.917, 8.527], [8.456, 5.488, 8.172], [6.2, 8.796, 1.641], [2.951, 2.697, 10.263], [7.366, 9.884, 3.839], [9.431, 6.479, 5.837], [8.4, 7.454, 2.662], [9.444, 5.398, 3.534], [3.455, 5.47, 2.587], [1.802, 8.456, 0.466], [4.149, 0.199, 0.439], [0.827, 9.527, 6.939], [9.042, 0.61, 5.877], [5.276, 6.909, 3.646], [4.498, 4.991, 0.327], [8.678, 3.313, 4.887], [6.789, 6.579, 9.8], [6.764, 9.876, 6.989], [5.738, 2.653, 0.667], [4.384, 0.622, 3.318], [1.554, 4.124, 6.953], [5.524, 7.049, 7.466], [1.009, 1.428, 8.575], [0.938, 7.34, 3.029], [8.316, 8.602, 10.274], [10.227, 1.58, 3.593], [0.83, 3.88, 1.904], [0.331, 3.717, 9.415], [1.791, 9.712, 4.225], [8.451, 7.983, 7.773], [1.779, 0.49, 1.75], [1.414, 1.312, 5.852], [8.623, 2.804, 7.695], [9.92, 9.547, 2.16], [1.548, 6.928, 6.417], [3.892, 5.483, 5.772], [0.299, 7.231, 8.836], [3.454, 4.409, 8.447], [3.956, 2.837, 5.138], [6.704, 5.241, 5.557], [6.199, 2.956, 3.289], [4.437, 7.44, 0.352], [1.822, 5.622, 0.276], [5.998, 4.395, 8.576]], "Ti": [[0.153, 7.841, 6.977], [3.602, 9.541, 4.263], [2.641, 4.466, 1.408], [1.91, 3.242, 8.64], [4.79, 3.232, 9.66], [5.161, 6.231, 9.19], [1.668, 8.803, 2.255], [7.858, 9.451, 2.044], [9.623, 1.787, 9.16], [4.893, 1.875, 6.719], [7.832, 6.453, 6.572], [7.832, 9.457, 5.453], [5.233, 6.69, 5.371], [4.85, 9.142, 7.272], [9.722, 7.194, 3.891], [10.209, 3.594, 3.62], [8.664, 6.97, 9.65], [5.008, 6.302, 1.921], [2.713, 5.629, 7.075]]}}, "run_times": ["melt and quench on the learned potential PET-MAD-S 1.6 (with VASP's single points, to correct its pressure), 6 runs (97 to 102 atoms): 7,670 to 9,325 s each on 4 vCPUs (AMD EPYC).", "r²SCAN+rVV10 relaxation in VASP, 6 runs (97 to 102 atoms): 882 to 4,997 s each on 16 vCPUs (AMD EPYC, Intel Xeon).", "r²SCAN response to a field in VASP, 4 runs (97 to 102 atoms): 1,135 to 1,850 s each on 16 vCPUs (AMD EPYC).", "r²SCAN+rVV10 force constants in VASP, 4 runs (97 to 102 atoms): 795 to 1,663 s each on 16 vCPUs (AMD EPYC, Intel Xeon).", "r²SCAN+rVV10 elastic constants in VASP, 5 runs (97 to 102 atoms): 1,374 to 4,908 s each on 16 vCPUs (AMD EPYC, Intel Xeon).", "HSE06 levels in VASP, 4 runs (97 to 102 atoms): 224 to 313 s each on 16 vCPUs (AMD EPYC).", "r²SCAN optical spectrum in VASP, 4 runs (97 to 102 atoms): 551 to 795 s each on 16 vCPUs (AMD EPYC, Intel Xeon).", "r²SCAN+rVV10 elastic constants in VASP, with no result: 8,030 s on 16 vCPUs (AMD EPYC)."]}